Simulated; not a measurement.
{"formula": "SrLa3", "space_group": "P4/mmm", "property": "plasma frequency and Fermi velocity", "method": {"name": "r²SCAN", "program": "The DFT code and BoltzTraP2 26.3.1", "known_error": "In our tests on 28 metals, its plasma frequencies missed the measured ones by 13% in the median and were mostly too high, most of all in the magnets Fe and FeSn, at 1.7 and 2.6 times the measured."}, "notes": ["BoltzTraP2 interpolated the bands from 5129 irreducible k-points. The sums over the Fermi surface are at 300 K, without spin–orbit coupling. The plasma frequency is Drude's, unscreened. All electrons are taken to have one mean free path λ, which isn't calculated. Correlations that make electrons heavier are left out.", "These are the figures of the magnetic order that is given, and can change much with that order."], "caution": "The crystal's structure or ground state is in some doubt; see the notes after the results.", "values": {"plasma_frequency_eV": 2.95, "rms_fermi_velocity_1e5_m_per_s": 3.13, "resistivity_times_mean_free_path_1e-16_ohm_m2": 18.9, "lowest_plasma_frequency_eV": 1.82, "highest_plasma_frequency_eV": 3.38, "resistivity_times_mean_free_path_along_best_axis_1e-16_ohm_m2": 14.7, "resistivity_times_mean_free_path_along_worst_axis_1e-16_ohm_m2": 44.9}, "structure": {"cell": {"a": 3.815, "c": 11.29}, "sites": [["Sr", "1a", 0, 0, 0], ["La", "1b", 0, 0, 0.5], ["La", "2h", 0.5, 0.5, 0.2796]], "relaxed_in": "r²SCAN", "starting_structure": "a calculated one from the Alexandria database"}, "ground_state": {"method": "r²SCAN", "program": "dft", "energy_above_hull_meV_per_atom": 71, "magnetic_order": "antiferromagnetic"}, "notes_on_the_results": {"notes": ["The plasma frequency is 3.38 eV in the ab plane and 1.82 along c, with a root mean square of 2.95. On their own k-mesh, these sums have 1.40 states per eV and atom at the Fermi level.", "The resistivity times λ is 14.7 × 10⁻¹⁶ Ω m² in the ab plane and 44.9 along c, with a harmonic mean of 18.9.", "The remaining notes are on the crystal's structure and ground state.", "DFT often gives a metal weak moments that the real one lacks, so this one's may not be real."]}, "run_times": {"this_property": ["r²SCAN single point with band energies, 16 runs (8 atoms, 800 k-points, spin-polarised): from 55 s (bands at 113 k-points) to 2.2 min (bands at 961 k-points) on 16 vCPUs (AMD EPYC), summing to 26 min.", "BoltzTraP2, band interpolation and Boltzmann transport, 5 runs (8 atoms, 20 bands): from 3 s (55 irreducible k-points) to 19 s (1,921 irreducible k-points) on 4 vCPUs (AMD EPYC), summing to 39 s.", "BoltzTraP2, band interpolation and Boltzmann transport (8 atoms, 20 bands, 5,129 irreducible k-points): 1.9 min on 32 vCPUs (AMD EPYC).", "Together these used 7.9 vCPU-hours."]}}